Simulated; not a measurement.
{"formula": "Ba2CaAl2P4", "space_group": "C2/m", "property": "point defect", "of": {"defect": "O on P's site", "site": ["P", "4i", 0.4723, 0, 0.2469]}, "method": {"name": "r²SCAN+rVV10 supercell at one k-point, searched from several starting structures in PBEsol, corrected for its size, and set against HSE06's band edges", "program": "VASP 6.6.1, with our DFT code for the band edges and the permittivity, and pydefect 0.10.1 for the correction"}, "notes": ["Charges from +1 to −1 were calculated, in a supercell of 54 atoms whose images lie 10.7 Å apart. There, at one mean-value k-point, away from Γ, VASP relaxed twelve defect structures with PBEsol, and then, with r²SCAN+rVV10, the best at each charge that the defect held. A relaxation stops, often at its first step in the second functional, once it is predicted to gain under 4 meV more in the first or 8 meV in the second, and that gain is counted. One that runs out of steps may have up to 50 meV left. The size correction (after Kumagai and Oba) uses a static permittivity of 14.5 to 17.1 by axis. Of two sites it is on the one that is lowest at a charge of +1, by 0.89 eV in PBEsol. Its other charges were started only there, and on another site its levels may differ.", "O₂ is taken as no richer than at 1000 K and 1 bar, and all else is at 0 K.", "Only the nearest neighbours are listed, so longer bonds may be left out."], "caution": "Some of these results are doubtful; see the notes after them.", "structure": {"cell": {"a": 15.568, "b": 4.015, "c": 7.581, "beta": 109.69}, "sites": [["Ba", "4i", 0.1233, 0, 0.5421], ["Ca", "2a", 0, 0, 0], ["Al", "4i", 0.329, 0, 0.0229], ["P", "4i", 0.2109, 0, 0.1747], ["P", "4i", 0.4723, 0, 0.2469]], "relaxed_in": "r²SCAN+rVV10", "starting_structure": "a calculated one from the Alexandria database"}, "values": {"host_band_gap_eV": 1.01, "stable_charges": [1, 0], "transition_levels": [{"charges": "+1/0", "above_valence_band_eV": 1.0, "below_conduction_band_eV": 0.02, "kind": "shallow donor"}], "formation_energy_with_fermi_level_at_valence_band_top_eV": {"+1": 0.11, "0": 1.1}, "formation_energy_with_fermi_level_in_mid_gap_eV": 0.62, "growth_for_these_energies": {"favours_the_defect": "most", "chemical_potentials_from_elements_at_0_K_eV": {"O": -5.58, "P": -1.73}, "in_equilibrium_with": ["the phases into which the crystal would decompose, in its place", "solid Ba₃Al₂P₄ from the Materials Project", "solid Ca₃Al₂P₄ from the Materials Project", "solid BaAl₄ from the Materials Project", "solid Ca₃AlP₃ (structure by analogy)", "solid BaCaAl₄O₈ from OQMD"]}}, "ground_state": {"method": "r²SCAN+rVV10", "program": "our DFT code", "energy_above_hull_meV_per_atom": 6, "magnetic_order": "none"}, "notes_on_the_results": {"notes": ["Aligned by the mean electrostatic potential, HSE06's valence-band top lies 0.27 eV below r²SCAN+rVV10's, and its conduction-band bottom 0.11 eV above r²SCAN+rVV10's, whose gap is 0.64 eV with the supercell's settings. Unless it is said below, a deep level stays put while those edges move, so its depth changes by that edge's shift.", "The level (+1/0) is shallow: no deeper state of its electron was found by a search that began in PBEsol, and a hydrogen-like model with a calculated band mass of 0.34 free-electron masses binds it by roughly 0.018 eV.", "At a charge of +1, it has 1 Al at 1.73 Å and 2 Ca at 2.37 Å, where P had 1 Al at 2.30 Å, 2 Ca at 2.87 Å and 2 Ba at 3.23 Å (of which 2 Ba are now 3.66 Å away), and lies 0.8 Å off the site.", "These energies put the crystal 6 meV per atom above its competing phases of other formulas, which is within the functional's error, so it is taken as level with them, which narrows the chemical potentials' range or fixes them.", "With the Fermi level at the valence-band top, the formation energy is 3.89 eV at a charge of −1. By these runs that charge is never stable, and in a larger cell the defect may not keep it.", "The remaining notes are on the crystal's structure and ground state.", "At its size, the gap in r²SCAN+rVV10 is typically 20 to 40% too narrow, by our tests, and can be under half the real one."], "on_the_method": {"known_error": "Twenty donors' levels were 0.15 eV from measured ones on average, but the seven deeper than 0.1 eV were 0.4 off and the worst 1.4; formation energies were 0.5 eV off for Schottky and Frenkel pairs, nearly all in halides, and a like calculation of neutral oxygen vacancies was 0.8 eV off."}}, "run_times": {"this_property": ["Our DFT code, r²SCAN single point, 2 runs (9 atoms): 9 s (48 k-points) and 17 s (200 k-points) on 4 vCPUs (AMD EPYC).", "Our DFT code, r²SCAN single point with band energies (9 atoms, 108 k-points, bands at 179 k-points): 9 s on 16 vCPUs (AMD EPYC).", "Our DFT code, r²SCAN single point with band energies, 2 runs (9 atoms, 108 k-points): 12 s (bands at 37 k-points) and 20 s (bands at 32 k-points) on 4 vCPUs (AMD EPYC).", "Our DFT code, HSE06 single point with band energies (9 atoms, 80 k-points, bands at 3 k-points): 2.0 min on 16 vCPUs (AMD EPYC).", "Our DFT code, r²SCAN single point with band energies (9 atoms, 96 k-points, bands at 4 k-points): 12 s on 4 vCPUs (AMD EPYC).", "Our DFT code, r²SCAN DFPT Γ-point phonons, permittivity and Born charges with their ground state (9 atoms, 200 k-points, 945-point k-mesh for the density and further k-points of its own for the field's response): 1.7 min on 16 vCPUs (AMD EPYC).", "pydefect, finite-size charge corrections, 11 runs: 2 s each on 4 vCPUs (Intel Xeon), summing to 22 s.", "Its runs, timed or not, include those on the perfect crystal, and any on an element, but not those behind its hull of competing phases."]}}